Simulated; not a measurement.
{"formula": "SiTe2", "space_group": "P-3m1", "property": "lattice thermal conductivity", "of": {"temperature_K": 300}, "method": {"name": "the phonons' Boltzmann equation with three-phonon, four-phonon and isotope scattering but none by electrons, and wave-like tunnelling between branches, on forces from r²SCAN+rVV10", "program": "The DFT code, phono3py 4.13 and FourPhonon 1.3, with our own scripts for the force constants", "known_error": "In our test on six metals, against the lattice's part in published calculations that have the electrons' scattering, three came within 15% and three were about 2 to 4 times too high, and four carbides and nitrides that we checked for their high values were 4 to 9 times too high."}, "notes": ["The conductivity is a mean over directions, for the perfect lattice as it is at 0 K, whether or not that survives to this temperature.", "The force constants were fitted to the forces in 96 randomly displaced supercells, without the long-range forces of Born charges, which need a gap.", "Across weak bonds the value is the least sure: in three layered crystals, other random supercells moved it by 11 to 24%, and the ratio of the best direction to the worst by up to 37%.", "The strongest bonds set the cubic forces' share, which says little of a loosely held atom.", "The carriers' medians are weighted by the heat that each mode carries, and that of the free path needn't be the product of the other two. These medians follow whichever modes still carry the heat, so more scattering can raise them.", "The carriers' speed along a direction is only its part that way, and the figures that name no direction are of the mean.", "Branches are counted from the lowest at each wavevector.", "The phonons' mesh has 5,733 wavevectors, and a listed mode's share of the heat is that of all its equivalent wavevectors together. The modes nearest Γ also stand for the longer waves that the mesh misses, so their shares, and those of the lowest frequencies, depend on the mesh.", "Tunnelling between branches is in the conductivity, and is left out of the shares of the heat and of the medians. Tunnelling isn't calculated again for any figure in grains, with one isotope or without four-phonon scattering.", "The grains' walls are taken to scatter every phonon.", "The heat capacity and the diffusivity too are the vibrations' alone.", "The supercells' electrons are smeared by 0.2 eV, which weakens any anomaly that comes from the Fermi surface.", "Wavevectors q are in the reciprocal axes of the conventional cell.", "The values leave out spin–orbit coupling.", "The remaining notes are on the crystal's structure and ground state.", "A real form can lie above another if it is made at high pressure or temperature. DFT can also misrank two forms, as r²SCAN puts rutile above anatase, and hcp Co above bcc."], "caution": "Some of these results are doubtful; see the notes after them.", "values": {"conductivity_W_per_m_K": 6.3, "conductivity_by_axis_W_per_m_K": {"a": 8.7, "b": 8.7, "c": 1.6}, "isotopically_pure_conductivity_W_per_m_K": 6.5, "conductivity_in_100_nm_grains_W_per_m_K": 4.3, "lattice_thermal_diffusivity_mm2_per_s": 4.5, "isochoric_heat_capacity_MJ_per_m3_K": 1.41, "heat_carriers": {"median_free_path_nm": 29, "median_speed_km_per_s": 2.0, "median_lifetime_ps": 13, "percent_of_heat_capacity_that_carries_half_the_heat": 4.0}, "heat_carriers_along_the_best_direction": {"median_speed_km_per_s": 1.7, "median_lifetime_ps": 12, "percent_of_heat_capacity_that_carries_half_the_heat": 2.8}, "heat_carriers_along_the_worst_direction": {"median_speed_km_per_s": 1.4, "median_lifetime_ps": 87, "percent_of_heat_capacity_that_carries_half_the_heat": 0.08}, "frequency_below_which_heat_is_carried_cm-1": {"50%": 49, "90%": 92}, "percent_of_heat_by_frequency_cm-1": {"0 to 20": 16, "20 to 40": 24, "40 to 60": 23, "60 to 80": 20, "80 to 100": 11, "100 to 120": 4, "over 120": 3}, "percent_of_heat_by_branch": {"1": 23, "2": 35, "3": 34, "4": 2, "5": 2, "6": 1, "7 to 9": 2}, "modes_that_carry_the_most_heat": [{"branch": 3, "at": "q = (1/21, 0, 0)", "equivalent_wavevectors": 6, "frequency_cm-1": 19, "speed_km_per_s": 4.0, "lifetime_ps": 86, "percent_of_heat": 2.4}, {"branch": 3, "at": "q = (0, 0, 1/13)", "equivalent_wavevectors": 2, "frequency_cm-1": 9, "speed_km_per_s": 2.4, "lifetime_ps": 820, "percent_of_heat": 2.2}, {"branch": 3, "at": "q = (1/21, 0, 1/13)", "equivalent_wavevectors": 6, "frequency_cm-1": 20, "speed_km_per_s": 3.8, "lifetime_ps": 94, "percent_of_heat": 1.9}, {"branch": 3, "at": "q = (0, 1/21, 1/13)", "equivalent_wavevectors": 6, "frequency_cm-1": 20, "speed_km_per_s": 3.8, "lifetime_ps": 62, "percent_of_heat": 1.3}, {"branch": 3, "at": "q = (1/21, 1/21, 1/13)", "equivalent_wavevectors": 12, "frequency_cm-1": 33, "speed_km_per_s": 3.7, "lifetime_ps": 39, "percent_of_heat": 1.2}, {"branch": 2, "at": "q = (1/21, 0, 0)", "equivalent_wavevectors": 6, "frequency_cm-1": 9, "speed_km_per_s": 1.9, "lifetime_ps": 140, "percent_of_heat": 0.9}, {"branch": 3, "at": "q = (1/21, 1/21, 2/13)", "equivalent_wavevectors": 12, "frequency_cm-1": 34, "speed_km_per_s": 3.5, "lifetime_ps": 34, "percent_of_heat": 0.9}, {"branch": 2, "at": "q = (0, 1/21, 1/13)", "equivalent_wavevectors": 6, "frequency_cm-1": 10, "speed_km_per_s": 1.8, "lifetime_ps": 180, "percent_of_heat": 0.8}], "heat_capacity_weighted_anharmonic_linewidth_percent_of_frequency": 4.1, "cubic_forces_at_classical_thermal_displacements_percent_of_harmonic": 24, "four_phonon_percent_of_heat_carrying_phonons_scattering": 7, "tunnelling_percent_of_conductivity": 1}, "structure": {"cell": {"a": 3.788, "c": 6.74}, "sites": [["Si", "1a", 0, 0, 0], ["Te", "2d", "1/3", "2/3", 0.2386]], "relaxed_in": "r²SCAN+rVV10", "starting_structure": "a calculated one from the Materials Project"}, "ground_state": {"method": "r²SCAN+rVV10", "program": "dft", "energy_above_hull_meV_per_atom": 121, "magnetic_order": "none"}, "notes_on_the_results": {"notes": ["In r²SCAN+rVV10 the crystal has no gap, or one of under 0.1 eV. Heat that electrons carry, which is most of a good metal's, is left out, and so is their scattering of phonons. In our test, InAs, InSb and black phosphorus, whose calculated gaps are under 0.1 eV, came within 13% of their measured conductivities. Cu, TiC and θ-TaN came within 15% of the lattice's part in published calculations that have that scattering, but W was 4 times as high. Al was about 2 to 3.5 times as high as published even without it. TiN, HfN, TaC and NbC, which were checked for their high values, were 4 to 9 times as high as published lattice parts.", "The conductivity would be 9% higher without four-phonon scattering, and 10% lower in the relaxation-time approximation.", "Our own correction for the longest sound waves, which phono3py's mesh samples poorly, gives 5% of the conductivity.", "At 300 K its phonons are strongly damped. Heat then also shifts their frequencies, which is left out, and can change the value by a third or more.", "A separate calculation of its harmonic spectrum, by frozen waves, found no imaginary mode at its own wavevectors.", "The remaining notes are on the crystal's structure and ground state.", "The crystal lies 121 meV per atom above another structure of this formula, one built by analogy with a form of SiS₂, in space group P2_1/c, whose strongest bonds, judged by their lengths, form a three-dimensional network."]}, "run_times": {"this_property": ["Drawing of randomly displaced supercells: 1 s on 4 vCPUs (AMD EPYC).", "r²SCAN+rVV10 single point, 100 runs: from 8 s (24 atoms, 24 k-points) to 43 s (21 atoms, 56 k-points) on 16 vCPUs, summing to 26 min.", "phono3py and FourPhonon, phonon Boltzmann transport with three-phonon scattering and randomly sampled four-phonon processes, after a fit of force constants to given forces (3 atoms, 5,733 three-phonon q-points): 5.6 min on 16 vCPUs (AMD EPYC).", "Together these used 8.4 vCPU-hours."]}}